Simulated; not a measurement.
{"formula": "ThNBr", "space_group": "P4/nmm", "property": "Bader charges", "method": {"name": "r²SCAN+rVV10, with Bader's analysis of the density", "program": "our DFT code", "known_error": "In our tests on over 100 crystals, our DFT code's and VASP's mean charges of an element differed by 0.01 e in the median, and by about 0.3 e at most, in perchlorates, where our DFT code's match a calculation with all the electrons."}, "notes": ["A Bader charge is not an oxidation state: in a salt it's usually smaller, and in an alloy it also counts how the atoms share the space.", "Our own script averages the atoms' charges, and gives any maximum of the density on a bond between two like atoms of a non-metal or metalloid to those atoms.", "The values leave out spin–orbit coupling.", "The remaining notes are on the crystal's structure and ground state.", "The gap in r²SCAN+rVV10 is typically 20 to 30% too narrow, by our tests."], "caution": "The crystal's structure or ground state is in some doubt; see the notes after the results.", "structure": {"origin_choice": 2, "cell": {"a": 4.093, "c": 7.585}, "sites": [["Th", "2c", 0.25, 0.25, 0.1514], ["N", "2a", 0.75, 0.25, 0], ["Br", "2c", 0.25, 0.25, 0.6334]], "relaxed_in": "r²SCAN+rVV10", "starting_structure": "a calculated one from the Materials Project"}, "values": {"mean_charges_e": {"Th": 2.45, "N": -1.71, "Br": -0.74}, "mean_basin_volumes_Å3": {"Th": 19.9, "N": 13.3, "Br": 30.4}}, "ground_state": {"method": "r²SCAN+rVV10", "program": "our DFT code", "energy_above_hull_meV_per_atom": 0, "magnetic_order": "none"}, "notes_on_the_results": {"notes": ["The remaining notes are on the crystal's structure and ground state.", "The crystal's strongest bonds, judged by their lengths, formed layers before its relaxation, and now form a three-dimensional network."]}, "run_times": {"this_property": ["Our DFT code, r²SCAN+rVV10 single point with Bader charges (6 atoms, 294 k-points): 8 s on 4 vCPUs (AMD EPYC)."]}}